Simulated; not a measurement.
{"formula": "TlAlSiO4", "space_group": "Pnma", "property": "point defect", "of": {"defect": "B on Si's site"}, "method": {"name": "r²SCAN supercell at one k-point, searched from several starting structures in PBEsol, corrected for its size, and set against HSE06's band edges", "program": "VASP 6.6.1, with our DFT code for the band edges and the permittivity, and pydefect 0.10.1 for the correction", "known_error": "Twenty-four acceptors' levels were 0.26 eV from measured ones on average, and mostly too deep; formation energies were 0.5 eV off for Schottky and Frenkel pairs, nearly all in halides, and a like calculation of neutral oxygen vacancies was 0.8 eV off."}, "notes": ["Charges from +3 to −1 were calculated, in a supercell of 56 atoms whose images lie 9.8 Å apart. There, at one mean-value k-point, away from Γ, VASP relaxed 15 defect structures with PBEsol, and then, with r²SCAN, the best at each charge that the defect held. A relaxation stops, often at its first step in the second functional, once it is predicted to gain under 4 meV more in the first or 8 meV in the second, and that gain is counted. One that runs out of steps may have up to 50 meV left. The size correction (after Kumagai and Oba) uses a static permittivity of 10 to 23 by axis.", "The band edges are HSE06's, by our DFT code, 4.8 eV apart. Aligned by the mean electrostatic potential, HSE06's valence-band top lies 0.66 eV below r²SCAN's, and its conduction-band bottom 0.21 eV above r²SCAN's, whose gap is 3.95 eV with the supercell's settings. These values leave out spin–orbit coupling, which narrows the ground state's gap by 0.22 eV. Unless it is said below, a deep level stays put while those edges move, so its depth changes by that edge's shift.", "This B has no valence electron left to give once the defect's charge is −1, so at +1 the further holes are on the host's atoms. Only the nearest neighbours are listed, so longer bonds may be left out.", "The remaining notes are on the crystal's structure and ground state.", "The gap in r²SCAN is typically 20 to 30% too narrow, by our tests.", "With spin–orbit coupling a gap in r²SCAN is usually too narrow, so it needn't be nearer the real one than the gap without."], "caution": "Some of these results are doubtful; see the notes after them.", "structure": {"cell": {"a": 8.198, "b": 5.408, "c": 9.51}, "sites": [["Tl", "4c", 0.009, 0.25, 0.1834], ["Al", "4c", 0.3079, 0.25, 0.9124], ["Si", "4c", 0.2087, 0.25, 0.5731], ["O", "4c", 0.0148, 0.25, 0.562], ["O", "4c", 0.269, 0.25, 0.734], ["O", "8d", 0.2146, 0.5075, 0.9932]], "relaxed_in": "r²SCAN", "starting_structure": "a measured one from the Crystallography Open Database"}, "values": {"stable_charges": null, "transition_levels": null, "formation_energy_with_fermi_level_at_valence_band_top_eV": null, "formation_energy_with_fermi_level_in_mid_gap_eV": null}, "ground_state": {"method": "r²SCAN", "program": "our DFT code", "energy_above_hull_meV_per_atom": 0, "magnetic_order": "none"}, "notes_on_the_results": {"notes": ["The defect's levels aren't settled, since at a charge of +3 the whole cell rearranged. Started from the same rearrangement, the perfect supercell gains nothing that matters in PBEsol, so the rearrangement is the defect's own, and reaches too far for this cell.", "The study goes on without counting those runs of the defect, so none of the numbers below is settled. That leaves no calculated state at a charge of +3, though one there may be stable. It may lie far lower, so any formation energy below may be far too high, and any charge beyond those that were calculated is a guess. As the Fermi level rises through the gap, the defect's charge goes from +1 to 0, then −1. (+1/0) lies 1.02 eV above the valence-band top and 3.81 eV below the conduction-band bottom. (0/−1) lies 1.53 eV above the valence-band top and 3.30 eV below the conduction-band bottom. A missing state could only deepen the acceptor level.", "At a charge of −1, it has 4 O at 1.42 to 1.54 Å, where Si had 4 O at 1.59 to 1.64 Å. At a charge of 0, with one unpaired electron and 86% of the atoms' spin on two O, it has 4 O at 1.45 to 1.49 Å, where Si had 4 O at 1.59 to 1.64 Å. At a charge of +1, it has 4 O at 1.37 to 1.57 Å, where Si had 4 O at 1.59 to 1.64 Å, and one Tl atom has moved 1.7 Å towards the defect's site.", "Formation energy, not settled: 1.21 eV with the Fermi level in mid-gap (1.08 eV at the valence-band top and −1.20 eV at the conduction-band bottom), under the conditions of growth that favour the defect most, with chemical potentials, counted from the elements at 0 K, of −5.00 eV for B and −7.29 eV for Si, in equilibrium with O₂ gas at 1000 K and 1 bar, solid Al₂O₃ from the Materials Project and solid TlBO₂ from the Materials Project. Where the energy is below zero, the defect would form until it had moved the Fermi level.", "At a charge of 0 the defect can capture an electron from the conduction-band bottom, which frees 3.30 eV. Its luminescence isn't settled, since its levels aren't, so these numbers are only for information. The atoms then move, by 6.6 amu^½ Å in mass-weighted distance, and give 1.40 eV to phonons, so the emission peaks at 1.90 eV. Of that relaxation, 0.51 eV is the correction for the cell's size, mostly for the ions' polarisation beyond it. The motion and its forces are only those within the cell. By the forces that set off that motion, the phonons' mean energy is 86 meV, and so the Huang–Rhys factor is 16. That makes the band 0.82 eV wide at half its height in the cold, and 0.85 eV at 300 K. The two states' parabolas cross 0.64 eV up, which is the classical barrier to capture without light. Any error in HSE06's gap passes into these energies.", "At a charge of +3 at least one starting structure didn't settle, or rearranged the whole cell, and is left out.", "These further numbers aren't settled. A state at a charge of +3 isn't counted, since the whole cell rearranged. If it is counted, then by r²SCAN's own states, at +3, +2, +1, 0 and −1, (+3/+1) lies 0.85 eV above the valence-band top.", "The remaining notes are on the crystal's structure and ground state.", "The crystal's relaxation began in space group P2_1/c with 28 atoms in the primitive cell, and ended within 0.03 Å of the higher symmetry of space group Pnma.", "Learned potentials relaxed some other structures of this formula and put them higher, and DFT didn't calculate them, so one may still be lower."]}, "run_times": {"this_property": ["Our DFT code, r²SCAN single point (28 atoms, 24 k-points): 19 s on 4 vCPUs (Intel Xeon).", "Our DFT code, r²SCAN single point (28 atoms, 90 k-points): 19 s on 16 vCPUs (Intel Xeon).", "Our DFT code, HSE06 single point (28 atoms, 18 k-points): 2.0 min on 16 vCPUs (Intel Xeon).", "Our DFT code, r²SCAN single point with band energies (28 atoms, 54 k-points, bands at 4 k-points): 13 s on 16 vCPUs (Intel Xeon).", "Our DFT code, r²SCAN DFPT Γ-point phonons, permittivity and Born charges with their ground state (28 atoms, 24 k-points, further k-points of its own for the field's response): 62 s on 16 vCPUs (AMD EPYC).", "pydefect, finite-size charge corrections, 18 runs: 2 to 4 s each on 4 vCPUs, summing to 50 s.", "Its runs, timed or not, include those on the perfect crystal, and any on an element, but not those behind its hull of competing phases."]}}